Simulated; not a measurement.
{"step": "2 NH* → NH2* + N*", "face": "Rh(100)", "about": "Part of a network of reactions for the thermal atomic layer deposition of Rh on itself. The slab was cut from the crystal at rev-vdW-DF2's lattice (a = 3.811 Å), and is 7.6 Å thick, with its lowest 60% of atoms held. In rev-vdW-DF2 its surface energy is 14% above that of the lowest face that was tried, (111). In rev-vdW-DF2's tests of this slab with Cl, CO and an adatom, a finer k-mesh than the energies' moved an energy of adsorption by up to 0.01 eV (0.6%), a wider cell (where the site was the same) by 0.007 eV (0.4%), and more held layers by 0.02 eV (1.1%), where the percentages are of those energies' mean size.", "method": "Plane-wave PAW DFT in our DFT code. rev-vdW-DF2 made the structures and vibrations, from starts that learned potentials proposed, and r²SCAN+rVV10, optB88-vdW and RPBE are single points on those structures. optB88-vdW is close kin to rev-vdW-DF2, so their agreement shows little, and RPBE has no dispersion, so it binds large fragments too weakly. A star marks what is adsorbed. Each fragment is alone in its cell on a clean face, where a film that grows is crowded and rough. Energies are electronic, with no zero-point energy unless they say so. The slab is Rh80, with its lowest 48 atoms held, in a cell of 1.16 nm² by 22.5 Å, with a dipole correction. Its k-mesh is 2×2 shifted for structures and 3×3 for energies, which are extrapolated from a Gaussian smearing of 0.2 eV. Each energy had a search for lower electronic states. rev-vdW-DF2's also tested for a magnet, and the other methods have spin only where it found one. Wavenumbers are with the slab held still, so by the reduced mass the stretch of a bond to one of its atoms is too low, by up to about half where that atom is much the lighter. Reactants and products are each at their lowest found, and apart, from runs that aren't among those timed here. Atoms count as bonded within 1.22 times the sum of their covalent radii plus 0.1 Å, and hollows of different stacking aren't told apart.", "search": "The learned potential PET-MAD began 18 scans and 40 guesses with the bonds half made, and refined the lowest, which it also tried at 24 other places. Another learned potential climbed from 32 copies of the lowest tops. DFT tried 1 of the lowest paths, and a lower one may exist. Moves between sites and conformers are taken to be faster than the step. One calculator jumped between all these structures, which is the likely cause of any warning on its trajectory's energy.", "known_errors": ["Against 15 barriers of small molecules on Ru, Rh, Ir and NiAl, derived from measurements (three are those of functionals that match molecular beams, one of them RPBE), the mean absolute error was 0.41 eV (46% of the mean size) in rev-vdW-DF2, 0.50 (55%) in r²SCAN+rVV10, 0.35 (39%) in optB88-vdW and 0.16 (18%) in RPBE. On average rev-vdW-DF2 put the 7 from the gas 0.56 eV (77%) too low, the 5 splittings on the surface 0.29 eV (31%) too low and the 3 recombinations 0.28 eV (22%) too high. In rev-vdW-DF2, 29 differences between them of over 0.2 eV (0.87 on average) were 58% off, and 86% had the right sign. So rev-vdW-DF2 missed our pass mark (0.2 eV and 25%, with differences under 50% off and 85% right in sign). RPBE met it. Trends between faces are barely tested. No measured case had a halogen, a precursor or a large ligand, or was on Mo or a silicide.", "A random 162 steps were searched again on PET-MAD alone, about three times as hard and from another seed. In rev-vdW-DF2 its top was over 0.1 eV lower (about 14% of a typical barrier) in 24, and that much higher in 11. Only 10 of the lower ones were converged saddles that lead to the products, and those were at most 0.5 eV lower.", "As a test of the program alone, VASP made r²SCAN+rVV10 single points on the same structures for 1099 steps of smaller fragments without spin. Its barriers differed from our DFT code's by a mean 0.004 eV (0.6% of their mean size), and by at most 0.03."], "outcome": "The top is a saddle that was converged on DFT's forces, with a negative curvature along its mode. DFT relaxations from its two sides gave the structures before and after it. Those could stop at 0.05 eV/Å, so either may be a shelf and no true minimum.", "top_above_the_reactants_eV": {"rev-vdW-DF2": 1.74, "r²SCAN+rVV10": 1.89, "optB88-vdW": 1.68, "RPBE": 1.58, "range": "0.31 eV, 18% of their mean size (0.21 eV without RPBE)"}, "reaction_energy_eV": {"rev-vdW-DF2": 0.37, "r²SCAN+rVV10": 0.44, "optB88-vdW": 0.32, "RPBE": 0.21, "range": "0.23 eV, 69% of their mean size (0.12 eV without RPBE)", "signs": "agree"}, "rates": {"about": "By transition-state theory, at kT/h over the highest in free energy of the top and the two sides, with no tunnelling, diffusion or count of equivalent paths. Where two fragments meet, a constant is per site, and is to be multiplied by both coverages. The adsorbate's atoms vibrate harmonically on a rigid slab, with imaginary modes and those under 50 cm⁻¹ raised to that, which understates the entropy of what is loosely bound.", "°C": [200, 300, 400], "forward": {"rev-vdW-DF2_zero_point_change_to_the_top_eV": -0.11, "rev-vdW-DF2_prefactor_over_the_top_at_300_°C_per_s": "5.1e+12", "log10_rate_constant_per_s": {"rev-vdW-DF2": [-4.6, -1.6, 0.6], "r²SCAN+rVV10": [-6.3, -3.0, -0.6], "optB88-vdW": [-4.0, -1.1, 1.0], "RPBE": [-2.9, -0.2, 1.7], "range": [3.4, 2.8, 2.3], "range_without_RPBE": [2.3, 1.9, 1.6]}}, "backward": {"rev-vdW-DF2_zero_point_change_to_the_top_eV": -0.13, "rev-vdW-DF2_prefactor_over_the_top_at_300_°C_per_s": "2.7e+12", "log10_rate_constant_per_s": {"rev-vdW-DF2": [-0.7, 1.6, 3.2], "r²SCAN+rVV10": [-1.7, 0.8, 2.5], "optB88-vdW": [-0.6, 1.7, 3.3], "RPBE": [-0.7, 1.6, 3.2], "range": [1.1, 0.9, 0.8], "range_without_RPBE": [1.1, 0.9, 0.8]}}}, "in_rev-vdW-DF2": {"apart": {"NH*": "N to 4 Rh", "NH2*": "N to 2 Rh", "N*": "N to 4 Rh"}, "along_the_path": {"before": {"eV_against_the_top_on_the_structures_mesh": -1.75, "parting_N3–H4_Å": 1.03, "forming_N1–H4_Å": 5.49, "bonded": "N to 4 Rh (×2)"}, "top": {"eV_against_the_top_on_the_structures_mesh": 0.0, "parting_N3–H4_Å": 1.16, "forming_N1–H4_Å": 1.46, "bonded": "N to 2 Rh (×2)"}, "after": {"eV_against_the_top_on_the_structures_mesh": -0.85, "parting_N3–H4_Å": 2.35, "forming_N1–H4_Å": 1.03, "bonded": "N to 2 Rh (×2)"}}, "at_the_top": {"bonds_to_the_slab_Å": {"N1–Rh(s)": [1.97, 1.97], "N3–Rh(s)": [1.87, 1.87]}, "own_bonds_Å": {"N1–H2": 1.03, "N3–H4": 1.16}, "bader_charge_e": -0.87, "bader_charges_e": {"N1": -0.91, "H2": 0.37, "N3": -0.77, "H4": 0.44}, "work_function_eV": {"clean": 5.37, "with_it": 5.2}, "d_band_centre_of_the_bonded_atoms_when_clean_eV": -1.69, "largest_move_of_a_slab_atom_Å": 0.15, "wavenumbers_cm-1": "885i 232 418 502 506 563 603 653 738 1045 1600 3306", "structure_Å": "N1 0.00 0.00 1.48; H2 -0.66 0.00 2.28; N3 2.49 0.00 1.37; H4 1.42 0.00 1.83; Rh(s) -0.08 -1.40 0.10; Rh(s) -0.08 1.40 0.10; Rh(s) 2.68 -1.40 0.13; Rh(s) 2.68 1.40 0.13"}}, "run_times": ["a search for a fragment's poses with the learned potential PET-MAD (82 atoms): 207 s on 16 vCPUs (Intel Xeon).", "a search for a step's saddles with the learned potential PET-MAD (84 atoms): 2,552 s on 16 vCPUs (AMD EPYC 9755).", "rev-vdW-DF2 search for a saddle and its ends in our DFT code, with the learned potential PET-MAD choosing the steps (84 atoms): 1,272 s on 16 vCPUs (AMD EPYC 9755).", "rev-vdW-DF2 relaxation of a slab in our DFT code (80 atoms): 67 s on 16 vCPUs (Intel Xeon).", "rev-vdW-DF2 single point on a slab in our DFT code, with a search for lower electronic states, 3 runs (80 to 84 atoms): 26 to 742 s each on 16 vCPUs (AMD EPYC, AMD EPYC 9755).", "r²SCAN+rVV10 single point on a slab in our DFT code, with a search for lower electronic states, 2 runs (80 to 84 atoms): 219 to 309 s each on 16 vCPUs (Intel Xeon, Intel Xeon 6975P-C).", "optB88-vdW single point on a slab in our DFT code, with a search for lower electronic states, 2 runs (80 to 84 atoms): 98 to 105 s each on 16 vCPUs (Intel Xeon, Intel Xeon 6975P-C).", "RPBE single point on a slab in our DFT code, with a search for lower electronic states, 2 runs (80 to 84 atoms): 41 to 98 s each on 16 vCPUs (Intel Xeon, Intel Xeon Platinum 8488C).", "searches for saddles and their ends with a learned potential, and not DFT (84 atoms): 21 s on one shared H100.", "rev-vdW-DF2 force constants of an adsorbate by finite differences in our DFT code (84 atoms): 897 s on 16 vCPUs (AMD EPYC 9755)."]}